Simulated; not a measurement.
{"formula": "AgGaTe2", "space_group": "P-4m2", "property": "refractive index and optical absorption", "method": {"name": "r²SCAN+rVV10 by independent particles, moved to HSE06's gap, without excitons, local fields, phonons or spin–orbit coupling", "program": "dft"}, "notes": ["The remaining notes are on the crystal's structure and ground state.", "r²SCAN+rVV10 puts Cu's and Ag's filled d levels too high, so such a compound's gap is typically 0.6 to 1.1 eV too narrow, and can close."], "caution": "Some of these results are doubtful; see the notes after them.", "structure": {"cell": {"a": 4.306, "c": 6.51}, "sites": [["Ag", "1a", 0, 0, 0], ["Ga", "1c", 0.5, 0.5, 0.5], ["Te", "2g", 0, 0.5, 0.262]], "relaxed_in": "r²SCAN+rVV10", "starting_structure": "a calculated one from the Materials Project"}, "values": {"refractive_index_at_589_nm": null, "onset_of_direct_absorption_at_1_per_μm_eV": null}, "ground_state": {"method": "r²SCAN+rVV10", "program": "dft", "energy_above_hull_meV_per_atom": 32, "magnetic_order": "none"}, "notes_on_the_results": {"notes": ["The unshifted direct gap is under 0.15 eV. The dipoles grow as one over that gap, and a shift doesn't shrink them, so the absorption near the edge can be far too high. So none of the figures in these notes is given as a value.", "Optical spectrum by independent particles, in the DFT code with r²SCAN+rVV10, without excitons, local fields, phonons or spin–orbit coupling. Every transition is moved up by 0.46 eV, which makes the least direct gap 0.55 eV, as in HSE06. That is also its band gap.", "The transition across r²SCAN+rVV10's least direct gap, at Γ, is allowed: its Kane energy 2|p|²/m is 3.38 eV, as a mean over polarisations (5.1 across c and 0.00 along c). That is summed over the 2 transitions within about 0.03 eV of the lowest.", "Averaged over polarisations, absorption reaches 1 per μm (10⁴ cm⁻¹) at 0.57 eV, which is 0.01 eV above the band gap of 0.55 eV, and 10 per μm at 1.65 eV. At 589 nm (2.10 eV) it is 13 per μm.", "Some polarisation reaches 1 per μm at 0.55 eV, and at 0.92 eV all of them do, a spread of 0.37 eV. By axis, it is first reached at 0.55 eV across c and 0.92 eV along c.", "Up to 8 eV, the mean ε₂ has peaks of 5.1 at 2.4 eV, 13 at 4.3 eV and 13 at 4.9 eV.", "With the ions held, the mean permittivity is 10.36 in the static limit, for a long-wave index of 3.22 and a birefringence of 0.002. At 589 nm the mean refractive index is 3.19 (2.92 across c and 3.67 along c), with a birefringence of 0.751. That photon's energy lies above the direct gap, so the index there is the real part of a complex one, and can change fast with the wavelength. The mean index doesn't rise from 656 nm to 486, where it is 3.15 and 3.00, so it has no Abbe number.", "Sunlight (AM1.5G) offers 64.6 mA/cm² above the band gap of 0.55 eV, of which a film 500 nm thick on a mirror, with no reflection at its front, absorbs 62.4. With only the radiative loss of a perfect absorber with that gap, the film's efficiency would be 16.6%.", "The shift exceeds the gap that it corrects, so the strength of the absorption near the edge is uncertain. If p, d or f levels of Te form a band edge, spin–orbit coupling mixes them, which can shrink the spread between polarisations.", "The remaining notes are on the crystal's structure and ground state.", "The crystal lies 32 meV per atom above another structure of this formula, a measured one (COD 1509354) in space group I-42d."], "on_the_method": {"known_error": "Our tests don't cover a spectrum that fails its checks."}}, "run_times": {"this_property": ["HSE06 single point with band energies, 2 runs (4 atoms, 128 k-points): 18 s (bands at 2 k-points) and 18 s (bands at 3 k-points) on 16 vCPUs (AMD EPYC).", "HSE06 single point (4 atoms, 128 k-points): 21 s on 16 vCPUs (AMD EPYC).", "r²SCAN+rVV10 single point with independent-particle optics, 2 runs (4 atoms, 490 k-points): 15 s (1 k-point for the optics, 6 empty bands) and 7.0 min (22 empty bands) on 4 vCPUs (AMD EPYC).", "Together these used 44 vCPU-minutes."]}}